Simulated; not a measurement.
{"formula": "BaBi2S4", "space_group": "Cmcm", "property": "surface energy and band edges", "of": {"face": "(1 0 0)", "termination": "BaBi2S4, with BaBi2S4 at 2.05 Å beneath it as cut"}, "method": {"name": "r²SCAN+rVV10 on a slab, with HSE06 for the band edges that are marked so", "program": "dft", "known_error": "In our tests on ten faces, ionisation energies were on average 0.4 eV off in HSE06 and 0.8 in r²SCAN, and up to 1.1 and 1.7 too low (MgO), and seven faces' affinities 0.3 and 0.4 eV off on average, and up to 0.9 and 1.2; the surface energy is untested."}, "notes": ["The cut breaks 8.6 Bi–S (2.79 to 2.90 Å) and 6.5 Ba–S (3.06 to 3.22 Å) bonds per nm², for the two new faces together.", "The slab is bare and stoichiometric. A learned potential (PET-OMat) chose its cut and starting positions, from which r²SCAN+rVV10 relaxed it, with its middle held. A reconstruction may have been missed.", "The remaining notes are on the crystal's structure and ground state.", "The ground state's two gaps alone don't show whether spin–orbit coupling has inverted the bands.", "Without spin–orbit coupling, the gap in r²SCAN+rVV10 of a compound of Pb, Bi or Po can be far wider than the real one, as it is in PbTe and Bi₂Te₃.", "With spin–orbit coupling a gap in r²SCAN+rVV10 is usually too narrow, unless the bands are inverted, so it needn't be nearer the real one than the gap without."], "caution": "Some of these results are doubtful; see the notes after them.", "values": {"surface_energy_J_per_m2": 0.66, "ionisation_energy_eV": 5.09, "electron_affinity_eV": 3.91, "ionisation_energy_hse06_eV": 5.27, "electron_affinity_hse06_eV": 3.81, "gap_at_face_eV": 1.17, "tensile_surface_stress_averaged_over_directions_N_per_m": 1.0, "outer_atoms_move_out_from_slab_middle_A": {"Ba": 0.24, "S": {"least": -0.04, "greatest": 1.06}, "Bi": -0.19}}, "structure": {"cell": {"a": 4.101, "b": 13.447, "c": 13.808}, "sites": [["Ba", "4c", 0, 0.112, 0.25], ["Bi", "8f", 0, 0.3659, 0.0696], ["S", "4a", 0, 0, 0], ["S", "4c", 0, 0.4428, 0.25], ["S", "8f", 0, 0.2674, 0.6142]], "relaxed_in": "r²SCAN+rVV10", "starting_structure": "a calculated one from the Alexandria database", "slab": {"atoms": 112, "thickness_A": 16.4, "surface_cell": {"a": 13.45, "b": 13.81, "gamma": 90.0}}}, "ground_state": {"method": "r²SCAN+rVV10", "program": "dft", "energy_above_hull_meV_per_atom": 32, "magnetic_order": "none"}, "notes_on_the_results": {"notes": ["Relaxing moves S atoms by up to 2.1 Å, so the values are of a face that has rearranged, and may no longer end as it was cut.", "The values leave out spin–orbit coupling, which takes the crystal's gap from 1.17 to 0.51 eV, and can move both band edges. If it inverts the bands, the real face may have states that cross the gap.", "The remaining notes are on the crystal's structure and ground state.", "The crystal lies 32 meV per atom above another structure of this formula, one from the Materials Project in space group P-6."]}, "run_times": {"this_property": ["The learned potential PET-OMat, first guess at the structure, which DFT may not use (14 atoms): 10 s on 4 vCPUs (AMD EPYC).", "The learned potential PET-OMat, screening and relaxations of candidate slabs, 3 runs (at most 128 atoms): from 54 s (1 face) to 7.7 min (13 faces) on 16 vCPUs (AMD EPYC), summing to 10 min.", "r²SCAN+rVV10 relaxation in a fixed cell, 6 runs (cell with vacuum): from 11 s (14 atoms, 16 k-points, 5 steps) to 1.8 min (112 atoms, 4 k-points, 6 steps) on 16 vCPUs, summing to 5.3 min.", "r²SCAN+rVV10 single point, 8 runs (cell with vacuum): from 8 s (70 atoms, 1 k-point) to 55 s (112 atoms, 4 k-points) on 16 vCPUs, summing to 3.8 min.", "r²SCAN+rVV10 single point, 5 runs (14 atoms): from 11 s (30 k-points) to 20 s (15 k-points, cell with vacuum) on 4 vCPUs (Intel Xeon), summing to 72 s.", "r²SCAN+rVV10 single point with band energies, 3 runs (cell with vacuum): from 61 s (28 atoms, 15 k-points, bands at 32 k-points) to 1.9 min (112 atoms, 4 k-points, bands at 12 k-points) on 16 vCPUs, summing to 4.8 min.", "r²SCAN+rVV10 single point with band energies, 2 runs (14 atoms, bands at 1 k-point): 12 s (40 k-points) and 18 s (24 k-points) on 4 vCPUs (Intel Xeon).", "HSE06 single point with band energies (14 atoms, 40 k-points, bands at 2 k-points): 21 s on 16 vCPUs (AMD EPYC).", "HSE06 single point, 3 runs (cell with vacuum): from 15 s (14 atoms, 9 k-points) to 96 s (70 atoms, 1 k-point) on 16 vCPUs, summing to 3.1 min.", "Together these used 7.5 vCPU-hours.", "These runs were for 3 cuts of its faces together."]}}